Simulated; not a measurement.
{"formula": "SiTe2", "space_group": "P2_1/c", "property": "refractive index and optical absorption", "method": {"name": "r²SCAN+rVV10 by independent particles, moved to HSE06's gap, without excitons, local fields, phonons or spin–orbit coupling", "program": "dft", "known_error": "In our tests on 54 crystals with direct gaps over 1.2 eV, it missed the refractive index measured below the gap by 3% on average, while Abbe numbers were about a quarter too high, and absorption near the edge was often only half the measured."}, "notes": ["Local fields would lower the index and the absorption most for light polarised perpendicular to its layers. In our tests on four layered semiconductors, that index less the one within the layers was 0.2 to 0.6 too high, so a large birefringence may be half the real one, and a small one many times too small or of the wrong sign. If p, d or f levels of Te form a band edge, spin–orbit coupling mixes them, which can brighten a weak or forbidden transition, though not one that parity forbids, and can shrink the spread between polarisations.", "The onsets share the error of HSE06's gap. In our tests on 150 semiconductors to which it gave 1 to 4 eV, HSE06 missed the measured gap by 0.3 eV on average, and was up to about 1 eV too narrow in ionic ones.", "Coordinates of k are in the reciprocal axes of the conventional cell.", "The remaining notes are on the crystal's structure and ground state.", "Without spin–orbit coupling, a narrow gap in r²SCAN+rVV10 of a compound of Sb, Te, Hg or Tl can be too wide as well as too narrow.", "With spin–orbit coupling a gap in r²SCAN+rVV10 is usually too narrow, so it needn't be nearer the real one than the gap without."], "caution": "Some of these results are doubtful; see the notes after them.", "values": {"refractive_index_at_long_wavelengths": 2.86, "electronic_permittivity": 8.17, "refractive_index_at_589_nm": 3.38, "refractive_index_at_589_nm_by_polarisation": {"at 36° from a": 3.26, "along b": 3.36, "at 42° from c": 3.5}, "birefringence_at_long_wavelengths": 0.209, "birefringence_at_589_nm": 0.24, "abbe_number": null, "onset_of_direct_absorption_at_1_per_μm_eV": 1.86, "onset_above_band_gap_eV": 0.45, "onset_of_direct_absorption_at_10_per_μm_eV": 2.38, "direct_absorption_at_589_nm_per_μm": 2.7, "efficiency_of_an_ideal_solar_cell_0.5_μm_thick_by_direct_absorption_percent": 18.9}, "structure": {"cell": {"a": 6.59, "b": 18.737, "c": 6.62, "beta": 95.35}, "sites": [["Si", "4e", 0.1208, 0.0651, 0.1188], ["Si", "4e", 0.3571, 0.1964, 0.3582], ["Te", "4e", 0.0121, 0.0499, 0.7449], ["Te", "4e", 0.017, 0.6816, 0.2551], ["Te", "4e", 0.4818, 0.1867, 0.7288], ["Te", "4e", 0.4954, 0.0794, 0.2362]], "relaxed_in": "r²SCAN+rVV10", "starting_structure": "a guess, made by putting other elements into another crystal's structure, and relaxing or resizing it with learned potentials"}, "ground_state": {"method": "r²SCAN+rVV10", "program": "dft", "energy_above_hull_meV_per_atom": 9, "magnetic_order": "none"}, "notes_on_the_results": {"notes": ["Every transition is moved up by 0.45 eV, which makes the least direct gap 1.70 eV, as in HSE06. The band gap in HSE06 is 1.41 eV, and without phonons nothing is absorbed between the two.", "The transition across r²SCAN+rVV10's least direct gap, at a point near k = (0.42, 0, −0.47), is forbidden or nearly so: its Kane energy 2|p|²/m is under 0.01 eV. The first transition at that point whose mean Kane energy is 1 eV or more lies 1.19 eV higher.", "Some polarisation reaches 1 per μm at 1.79 eV, and at 1.94 eV all of them do, a spread of 0.15 eV. The first polarisation lies at 5° from a and the last at 20° from c, 80° apart.", "Up to 9 eV, the mean ε₂, smoothed by 0.1 eV, has a peak of 12 at 4.9 eV.", "Light of 589 nm lies above the direct gap, so the index there is the real part of a complex one, which we haven't tested and which can change fast with the wavelength. The mean index rises by 0.3260 from 656 to 486 nm, for an Abbe number of 7.3, which doesn't count, since the crystal absorbs at or near those wavelengths.", "Sunlight (AM1.5G) offers 32.5 mA/cm² above the band gap of 1.41 eV, of which a film 500 nm thick on a mirror, with no reflection at its front, absorbs 18.7 by direct transitions. With only the radiative loss of a perfect absorber with that gap, a film's efficiency would be 18.9%.", "Spin–orbit coupling, which is left out, narrows the band gap by 0.17 eV, but hardly changes the least direct one.", "The remaining notes are on the crystal's structure and ground state.", "The crystal lies 9 meV per atom above another structure of this formula, one built by analogy with a form of SiS₂, in space group P2_1/c too, whose strongest bonds, judged by their lengths, form a three-dimensional network.", "The ground state's band edges weren't searched for again with spin–orbit coupling, so its gap with that may be too wide."]}, "run_times": {"this_property": ["HSE06 single point with band energies (24 atoms, 12 k-points, bands at 7 k-points): 45 s on 32 vCPUs (AMD EPYC).", "r²SCAN+rVV10 single point with independent-particle optics (24 atoms, 24 k-points, 12-point k-mesh for the optics, 283 bands, k·p interpolation between the k-points): 43 s on 16 vCPUs (AMD EPYC).", "r²SCAN+rVV10 single point with independent-particle optics (24 atoms, 24 k-points, 1 k-point for the optics, 40 empty bands): 26 s on 16 vCPUs (AMD EPYC).", "Together these used 42 vCPU-minutes."]}}